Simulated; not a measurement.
{"formula": "C11H16Ag4I4N4", "space_group": "P2/c", "property": "effective masses", "method": {"name": "r²SCAN+rVV10 without spin–orbit coupling or phonons, as the bare bands' conductivity masses, averaged over each edge's carriers at 300 K", "program": "The DFT code and BoltzTraP2 26.3.1", "known_error": "In our tests against HSE06 with spin–orbit coupling, r²SCAN's mean masses were 8% off for the electrons of 12 semiconductors and 13% off for the holes of nine, which were mostly too light."}, "notes": ["A carrier's mass is the harmonic mean over directions.", "The distance to the next band is the least at one k-point, among the states within 0.1 eV of the edge.", "Spin–orbit coupling on its heavy atoms can change the masses markedly.", "Values are capped at 50 mₑ. A heavier mass is only rough, and the interpolation's noise can make it far too light.", "Coordinates of k are in the reciprocal axes of the conventional cell.", "The remaining notes are on the crystal's structure and ground state.", "r²SCAN+rVV10 puts Cu's and Ag's filled d levels too high, so such a compound's gap is typically 0.6 to 1.1 eV too narrow, and can close.", "With spin–orbit coupling a gap in r²SCAN+rVV10 is usually too narrow, so it needn't be nearer the real one than the gap without."], "caution": "Some of these results are doubtful; see the notes after them.", "structure": {"cell": {"a": 12.886, "b": 4.441, "c": 21.128, "beta": 119.49}, "sites": [["Ag", "4g", 0.3494, 0.0126, 0.1075], ["Ag", "4g", 0.3629, 0.4729, 0.7035], ["C", "2e", 0, 0.7615, 0.25], ["C", "4g", 0.087, 0.4347, 0.8129], ["C", "4g", 0.1031, 0.4313, 0.9634], ["C", "4g", 0.1795, 0.2562, 0.9427], ["C", "4g", 0.2558, 0.0693, 0.8771], ["C", "4g", 0.3155, 0.0438, 0.446], ["N", "4g", 0.1696, 0.2581, 0.8755], ["N", "4g", 0.2675, 0.0732, 0.9861], ["H", "4g", 0.0086, 0.3807, 0.9282], ["H", "4g", 0.049, 0.0942, 0.7319], ["H", "4g", 0.0394, 0.4144, 0.3306], ["H", "4g", 0.127, 0.3731, 0.0191], ["H", "4g", 0.1158, 0.3264, 0.4612], ["H", "4g", 0.139, 0.4256, 0.296], ["H", "4g", 0.2668, 0.0376, 0.8302], ["H", "4g", 0.3894, 0.1992, 0.4692], ["I", "4g", 0.1971, 0.0329, 0.1669], ["I", "4g", 0.4847, 0.4796, 0.8599]], "relaxed_in": "r²SCAN+rVV10", "starting_structure": "a measured one from the Crystallography Open Database"}, "values": {"electron_mass_mₑ": 1.2, "electron_masses_by_direction_mₑ": {"along b": 0.61, "at 4° from the normal to the bc plane": 1.9, "at 4° from c": 2.7}, "electron_mass_within_layers_mₑ": 0.96, "electron_density_of_states_mass_mₑ": 1.2, "effective_density_of_conduction_states_at_300_K_per_cm3": 3.3e+19, "conduction_bottom_at": "Γ", "distance_to_the_next_conduction_band_eV": 0.0, "hole_mass_mₑ": 1.7, "hole_masses_by_direction_mₑ": {"along b": 0.58, "at 9° from a": "over 50", "at 9° from the normal to the ab plane": "over 50"}, "hole_mass_within_layers_mₑ": 1.2, "hole_density_of_states_mass_mₑ": 4.6, "effective_density_of_valence_states_at_300_K_per_cm3": 2.5e+20, "valence_top_at": "Γ", "distance_to_the_next_valence_band_eV": 0.0}, "ground_state": {"method": "r²SCAN+rVV10", "program": "dft", "energy_above_hull_meV_per_atom": 174, "magnetic_order": "none"}, "notes_on_the_results": {"notes": ["Holes, whose edge lies at Γ: 0.58 mₑ along b, 200 at 9° from a and 690 at 9° from the normal to the ab plane, with a harmonic mean of 1.73. Within the layers the mass runs from 0.58 mₑ along b to 570 at 8° from the normal to the ab plane, with a harmonic mean of 1.16, or 1.15 with the heavier counted as 50. Their density-of-states mass, with all bands and valleys, is 4.62 mₑ. At the edge's own wavevector, the next band lies 0.01 eV lower. Among the states within 0.1 eV of the edge, that vertical distance falls to zero.", "With spin–orbit coupling the valence top is at a point near k = (0.17, 0, 0), so the holes' masses may differ from these.", "The remaining notes are on the crystal's structure and ground state.", "The ground state's band edges weren't searched for again with spin–orbit coupling, so its gap with that may be too wide."]}, "run_times": {"this_property": ["r²SCAN+rVV10 single point with band energies, 6 runs (78 atoms, 15 k-points): from 16 s (bands at 5 k-points) to 2.9 min (bands at 320 k-points) on 16 vCPUs, summing to 9.0 min.", "BoltzTraP2, band interpolation and Boltzmann transport (78 atoms, 12 bands, 270 irreducible k-points): 7 s on 4 vCPUs (Intel Xeon).", "Together these used 2.4 vCPU-hours."]}}